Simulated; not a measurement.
{"formula": "MgSc2Se4", "space_group": "Fd-3m", "property": "point defect", "of": {"defect": "Br on Se's site"}, "method": {"name": "r²SCAN supercell at one k-point, searched from several starting structures in PBEsol, corrected for its size, and set against HSE06's band edges", "program": "VASP 6.6.1, with our DFT code for the band edges and the permittivity, and pydefect 0.10.1 for the correction"}, "notes": ["Charges from +1 to −1 were calculated, in a supercell of 56 atoms whose images lie 11.2 Å apart. There, at one mean-value k-point, away from Γ, VASP relaxed ten defect structures with PBEsol, and then, with r²SCAN, the best at each charge that the defect held. A relaxation stops, often at its first step in the second functional, once it is predicted to gain under 4 meV more in the first or 8 meV in the second, and that gain is counted. One that runs out of steps may have up to 50 meV left. The size correction (after Kumagai and Oba) uses a static permittivity of 14.6.", "Only the nearest neighbours are listed, so longer bonds may be left out.", "The remaining notes are on the crystal's structure and ground state.", "The gap in r²SCAN is typically 20 to 30% too narrow, by our tests."], "caution": "Some of these results are doubtful; see the notes after them.", "structure": {"origin_choice": 2, "cell": {"a": 11.176}, "sites": [["Mg", "8a", 0.125, 0.125, 0.125], ["Sc", "16d", 0.5, 0.5, 0.5], ["Se", "32e", 0.2575, 0.2575, 0.2575]], "relaxed_in": "r²SCAN", "starting_structure": "a calculated one from the Materials Project"}, "values": {"host_band_gap_eV": 2.03, "stable_charges": [1, 0], "transition_levels": [{"charges": "+1/0", "above_valence_band_eV": 2.0, "below_conduction_band_eV": 0.03, "kind": "shallow donor"}], "formation_energy_with_fermi_level_at_valence_band_top_eV": {"+1": -1.29, "0": 0.71}, "formation_energy_with_fermi_level_in_mid_gap_eV": -0.27, "growth_for_these_energies": {"favours_the_defect": "most", "chemical_potentials_from_elements_at_0_K_eV": {"Br": -2.18, "Se": -2.15}, "in_equilibrium_with": ["solid MgSe from the Materials Project", "solid MgBr₂ from the Materials Project", "solid Sc₃Se₄ (structure by analogy)"]}}, "ground_state": {"method": "r²SCAN", "program": "our DFT code", "energy_above_hull_meV_per_atom": 0, "magnetic_order": "none"}, "notes_on_the_results": {"notes": ["Aligned by the mean electrostatic potential, HSE06's valence-band top lies 0.25 eV below r²SCAN's, and its conduction-band bottom 0.24 eV above r²SCAN's, whose gap is 1.54 eV with the supercell's settings. Unless it is said below, a deep level stays put while those edges move, so its depth changes by that edge's shift.", "The level (+1/0) is shallow: no deeper state of its electron was found by a search that began in PBEsol, and a hydrogen-like model with a calculated band mass of 0.52 free-electron masses binds it by roughly 0.033 eV.", "At a charge of +1, it has 1 Mg at 2.66 Å and 3 Sc at 2.93 Å, where Se had 1 Mg at 2.57 Å and 3 Sc at 2.71 Å.", "At a charge of −1 the extra electrons spread widely from each of the search's usual starting structures that settled in PBEsol, whose conduction band lies too low. So four distorted starting structures were relaxed again at a k-point where that band lies 0.48 eV higher. None gave a settled structure with those electrons localised in the gap. A DX centre isn't ruled out.", "Br₂ is taken as no richer than at 1000 K and 1 bar, and all else is at 0 K. With the Fermi level less than 1.29 eV above the valence-band top its energy is below zero, so it would form until it had pushed the Fermi level back.", "The remaining notes are on the crystal's structure and ground state.", "Learned potentials relaxed some other structures of this formula and put them higher, and DFT didn't calculate them, so one may still be lower."], "on_the_method": {"known_error": "Twenty donors' levels were 0.15 eV from measured ones on average, but the seven deeper than 0.1 eV were 0.4 off and the worst 1.4; formation energies were 0.5 eV off for Schottky and Frenkel pairs, nearly all in halides, and a like calculation of neutral oxygen vacancies was 0.8 eV off."}}, "run_times": {"this_property": ["Our DFT code, r²SCAN single point (14 atoms, 3×3×3 k-mesh): 5 s on 4 vCPUs (AMD EPYC 9R45).", "Our DFT code, HSE06 single point (14 atoms, 3×3×3 k-mesh): 29 s on 16 vCPUs (AMD EPYC).", "Our DFT code, r²SCAN single point with band energies (14 atoms, 4×4×4 k-mesh, bands at 4 k-points): 10 s on 4 vCPUs (AMD EPYC).", "Our DFT code, r²SCAN DFPT Γ-point phonons, permittivity and Born charges with their ground state (14 atoms, 4×4×4 k-mesh, further k-points of its own for the field's response): 1.8 min on 4 vCPUs (AMD EPYC 9R45).", "pydefect, finite-size charge corrections, 9 runs: 2 to 3 s each on 4 vCPUs, summing to 25 s.", "Its runs, timed or not, include those on the perfect crystal, and any on an element, but not those behind its hull of competing phases."]}}